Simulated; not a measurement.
{"formula": "ZrMoO5", "space_group": "C2/c", "property": "phonon spectrum", "method": {"name": "harmonic phonons by finite displacements in r²SCAN", "program": "Our DFT code for the forces and phonopy 4.13 for the interpolation, with our own scripts for the force constants and sums", "known_error": "In our tests of r²SCAN, 11 of 136 crystals with a measured structure had an imaginary mode, and in 7 crystals whose lowest mode was at 20i to 73i cm⁻¹, VASP's lay within 9 cm⁻¹ of it."}, "notes": ["The force constants are from frozen waves at 6 distinct wavevectors, on a superlattice that is at least 11 Å across.", "The LO–TO splitting is from Born charges and ε∞ found by perturbation theory in our DFT code with r²SCAN.", "The optical frequencies at Γ are without the shift of the longitudinal modes.", "The zone's boundary is listed only where a wave doubles the cell.", "A negative frequency is an imaginary one.", "Wavevectors q are in the reciprocal axes of the conventional cell.", "The remaining notes are on the crystal's structure and ground state.", "The gap in r²SCAN is typically 20 to 30% too narrow, by our tests."], "caution": "Some of these results are doubtful; see the notes after them.", "structure": {"cell": {"a": 8.261, "b": 8.178, "c": 7.812, "beta": 119.01}, "sites": [["Zr", "4a", 0, 0, 0], ["Mo", "4e", 0, 0.385, 0.25], ["O", "4e", 0, 0.9515, 0.25], ["O", "8f", -0.0128, 0.2568, 0.062], ["O", "8f", 0.2016, 0.5059, 0.3435]], "relaxed_in": "r²SCAN", "starting_structure": "a calculated one from the Alexandria database"}, "values": {"has_imaginary_modes": true, "most_imaginary_frequency_cm-1": -17, "most_imaginary_at": "q = (1/2, 1/2, 0)", "highest_frequency_cm-1": 980, "optical_frequencies_at_gamma_cm-1": [31, 48, 77, 89, 92, 134, 137, 139, 155, 156, 158, 169, 202, 224, 264, 269, 278, 283, 302, 303, 304, 329, 342, 352, 371, 378, 380, 384, 404, 410, 744, 804, 819, 821, 821, 827, 952, 959, 973], "highest_longitudinal_frequency_at_gamma_cm-1": 974, "frequencies_at_zone_boundary_cm-1": {"q = (1/2, 1/2, 0)": [-17, 25, 46, 60, 66, 85, 104, 111, 113, 134, 141, 150, 156, 173, 211, 223, 227, 231, 267, 267, 284, 288, 308, 331, 338, 350, 351, 354, 365, 388, 398, 409, 425, 751, 809, 818, 822, 826, 915, 962, 970, 980], "q = (1, 0, 0)": [19, 25, 43, 80, 81, 94, 95, 112, 135, 139, 144, 147, 164, 171, 171, 213, 218, 266, 269, 272, 279, 293, 303, 309, 328, 332, 340, 367, 377, 382, 403, 407, 408, 747, 805, 817, 838, 839, 949, 953, 960, 963], "q = (1/2, 1/2, 1/2)": [32, 43, 76, 79, 96, 107, 109, 129, 134, 146, 155, 159, 166, 176, 197, 202, 232, 241, 279, 279, 292, 308, 315, 321, 330, 341, 344, 346, 370, 371, 379, 391, 660, 697, 808, 815, 826, 827, 914, 958, 973, 976], "q = (0, 0, 1/2)": [48, 48, 62, 62, 85, 85, 112, 112, 131, 131, 154, 154, 180, 180, 188, 188, 255, 255, 278, 278, 300, 300, 327, 327, 334, 334, 347, 347, 373, 373, 378, 378, 691, 691, 818, 818, 820, 820, 942, 942, 972, 972], "q = (1, 0, 1/2)": [53, 53, 98, 98, 108, 108, 117, 117, 143, 143, 155, 155, 178, 178, 188, 188, 236, 236, 278, 278, 293, 293, 325, 325, 328, 328, 346, 346, 365, 365, 382, 382, 659, 659, 819, 819, 831, 831, 952, 952, 964, 964]}, "dispersion_cm-1": {"(ζ, 0, 0)": {"ζ = 0": [0, 0, 0, 48, 75, 89, 92, 105, 134, 139, 143, 156, 158, 169, 202, 203, 224, 264, 269, 277, 297, 302, 304, 322, 342, 352, 371, 377, 379, 380, 384, 404, 410, 744, 804, 819, 821, 821, 952, 959, 973, 974], "ζ = 1/3*": [-16, 24, 61, 70, 78, 79, 101, 112, 120, 125, 139, 149, 152, 194, 199, 213, 229, 247, 265, 270, 291, 293, 321, 325, 339, 342, 344, 375, 376, 384, 394, 406, 407, 750, 806, 819, 822, 829, 929, 968, 969, 980], "ζ = 1/2*": [10, 18, 57, 69, 79, 84, 107, 113, 118, 126, 142, 146, 158, 198, 210, 215, 229, 229, 263, 270, 279, 289, 318, 326, 334, 337, 341, 372, 380, 385, 391, 403, 410, 751, 808, 820, 826, 832, 921, 967, 972, 975], "ζ = 1": [19, 25, 43, 80, 81, 94, 95, 112, 135, 139, 144, 147, 164, 171, 171, 213, 218, 266, 269, 272, 279, 293, 303, 309, 328, 332, 340, 367, 377, 382, 403, 407, 408, 747, 805, 817, 838, 839, 949, 953, 960, 963]}, "(0, ζ, 0)": {"ζ = 0": [0, 0, 0, 31, 48, 77, 89, 114, 137, 139, 139, 155, 156, 158, 188, 224, 242, 264, 269, 277, 283, 302, 303, 306, 329, 352, 357, 371, 380, 384, 393, 410, 425, 744, 804, 819, 821, 827, 930, 959, 966, 973], "ζ = 1/3*": [-32, 11, 15, 37, 52, 85, 100, 113, 133, 133, 144, 149, 160, 171, 185, 220, 237, 261, 269, 270, 285, 299, 307, 307, 340, 346, 349, 370, 372, 377, 403, 416, 419, 745, 804, 815, 824, 834, 926, 956, 966, 972], "ζ = 1/2*": [-29, 26, 38, 47, 51, 96, 102, 107, 132, 132, 145, 149, 163, 175, 181, 217, 232, 260, 266, 269, 285, 296, 307, 307, 339, 345, 350, 361, 372, 376, 404, 415, 418, 746, 805, 813, 830, 837, 923, 956, 965, 971], "ζ = 1": [19, 25, 43, 80, 81, 94, 95, 112, 135, 139, 144, 147, 164, 171, 171, 213, 218, 266, 269, 272, 279, 293, 303, 309, 328, 332, 340, 367, 377, 382, 403, 407, 408, 747, 805, 817, 838, 839, 949, 953, 960, 963]}, "(0, 0, ζ)": {"ζ = 0": [0, 0, 0, 47, 48, 78, 89, 92, 134, 139, 154, 156, 158, 169, 175, 202, 239, 264, 269, 277, 285, 302, 303, 304, 341, 342, 352, 371, 377, 380, 384, 404, 610, 744, 816, 819, 821, 821, 942, 952, 959, 973], "ζ = 1/4*": [27, 37, 55, 56, 70, 81, 96, 114, 129, 129, 153, 157, 170, 178, 180, 194, 243, 268, 271, 276, 288, 302, 304, 315, 341, 344, 348, 372, 375, 378, 381, 384, 636, 731, 817, 818, 821, 821, 941, 947, 965, 974], "ζ = 1/2": [48, 48, 62, 62, 85, 85, 112, 112, 131, 131, 154, 154, 180, 180, 188, 188, 255, 255, 278, 278, 300, 300, 327, 327, 334, 334, 347, 347, 373, 373, 378, 378, 691, 691, 818, 818, 820, 820, 942, 942, 972, 972]}}, "density_of_states": {"bin_width_cm-1": 50, "percent_of_modes": [4, 9, 12, 10, 6, 10, 13, 11, 2, 0, 0, 0, 1, 1, 2, 0, 10, 0, 3, 7], "percent_imaginary": 0.2}, "mean_frequency_cm-1": null, "zero_point_energy_meV_per_atom": null, "vibrational_entropy_J_per_K_mol_atoms": null, "isochoric_heat_capacity_J_per_K_mol_atoms": null}, "ground_state": {"method": "r²SCAN", "program": "our DFT code", "energy_above_hull_meV_per_atom": 88, "magnetic_order": "none"}, "notes_on_the_results": {"notes": ["There are imaginary modes at 1 of the 6 wavevectors that were calculated. The lowest calculated mode is 17i cm⁻¹ at q = (1/2, 1/2, 0). It has 40% of its kinetic energy on Zr, 38% on O and 21% on Mo. O moves furthest. So the crystal would probably distort at 0 K, unless zero-point motion prevents it. Heat can make such a structure stable, which harmonic phonons can't show. The interpolation between the waves goes down to 32i cm⁻¹, which may be its own error.", "The sums over the modes don't count as values, since they need every mode to be real. With every imaginary mode, which is 0.2% of all, taken as a real one of the same size, the sums over the zone give a mean frequency of 368 cm⁻¹, a zero-point energy of 68.4 meV per atom, and at 298 K an entropy of 23.1 and a heat capacity of 18.8 J/(K·mol of atoms). The lowest gap in the spectrum runs from 755 to 804 cm⁻¹.", "The dispersion's lines are in the reciprocal axes of the conventional cell, and run from Γ up to the wave that doubles the primitive cell. A point with * is interpolated, which is least sure for the lowest branches, and can make a real mode imaginary. At ζ = 0 the longitudinal modes have their shift for that direction. A mode with * that lies below the lowest calculated one may be the interpolation's own error. Here the interpolation may well make the lowest modes too soft."]}, "run_times": {"this_property": ["Our DFT code, r²SCAN single point (14 atoms, 128 k-points): 15 s on 4 vCPUs (AMD EPYC).", "Our DFT code, r²SCAN single point, 106 runs: from 10 s (14 atoms, 128 k-points) to 41 s (28 atoms, 64 k-points) on 16 vCPUs (AMD EPYC), summing to 36 min.", "Our DFT code, r²SCAN DFPT permittivity and Born charges with their ground state (14 atoms, 64 k-points, further k-points of its own for the field's response): 24 s on 16 vCPUs (AMD EPYC).", "phonopy, phonon spectrum and thermal properties from given force constants (14 atoms): 12 s on 4 vCPUs (Intel Xeon).", "phonopy, phonon density of states from given force constants (14 atoms): 5 s on 4 vCPUs (Intel Xeon).", "phonopy, phonon dispersion from given force constants (14 atoms): 2 s on 4 vCPUs (Intel Xeon).", "Together these used 9.7 vCPU-hours."]}}